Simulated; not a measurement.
{"formula": "GdAgGe", "space_group": "P-62m", "property": "sound speeds, the Debye temperature, and rough estimates of the thermal conductivity", "method": {"name": "Christoffel's equation for sound, starting from the crystal as relaxed in optB86b-vdW", "program": "VASP 6.6.1", "run_in": "optB86b-vdW", "by_quantity": ["Debye temperature, longitudinal speed of sound, transverse speed of sound: optB86b-vdW, from the elastic constants"], "in_general": "The elastic constants, from strained cells in the ground state's own method, give the speeds and the Debye temperature. Cahill's model gives the conductivity of a glass, and Slack's formula a rough one for the crystal, with no scattering calculated and the anharmonicity guessed from Poisson's ratio. In our test on 51 measured crystals, with r²SCAN's elastic constants, Slack's was typically off by a factor of 2.6, either way. The ground state's own program gives the stresses. Our own scripts fit the elastic constants to them, and apply the published formulas."}, "values": {"longitudinal_sound_speed_of_a_polycrystal_in_km/s": 4.13, "shear_sound_speed_of_a_polycrystal_in_km/s": 2.36, "Debye_mean_of_the_sound_speeds_in_km/s": 2.61, "highest_sound_speed_in_any_direction_in_km/s": 4.3, "lowest_sound_speed_in_any_direction_in_km/s": 2.1, "acoustic_impedance_of_a_polycrystal_in_MRayl": 37.0, "Debye_temperature_from_the_elastic_constants_in_K": 283, "least_lattice_thermal_conductivity_at_300_K_by_Cahill's_model_in_W/(m_K)": 0.61, "lattice_thermal_conductivity_at_300_K_by_Slack's_formula_in_W/(m_K)": null}, "structure": {"cell": {"a": 7.164, "c": 4.223}, "sites": [["Gd", "3f", 0.4156, 0, 0], ["Ag", "3g", 0.7499, 0, 0.5], ["Ge", "1a", 0, 0, 0], ["Ge", "2d", "1/3", "2/3", 0.5]], "relaxed_in": "optB86b-vdW", "starting_structure": "a measured one from the Crystallography Open Database"}, "notes_on_the_results": {"notes": ["Sound, from the elastic constants by VASP's optB86b-vdW: in a polycrystal 4.13 km/s lengthwise and 2.36 in shear, from a bulk modulus of 86.0 GPa, a shear modulus of 49.9 GPa and a density of 8.96 g/cm³. Its acoustic impedance is 37.0 MRayl.", "The three waves' speeds in km/s are 3.95, 2.65 and 2.26 along a; 4.02, 2.65 and 2.65 along c. Over all directions they range from 2.10 to 4.30.", "Debye temperature: 283 K, from a mean speed of 2.61 km/s, which is over the single crystal's directions and weights the slowest waves most.", "Cahill's model gives 0.61 W/(m K) at 300 K for the conductivity that its lattice would have as a glass, which is roughly the least that it could have.", "In optB86b-vdW it is a metal, whose electrons carry and scatter heat, so Slack's estimate is left out."]}, "run_times": {"this_calculation": ["The learned potential PET-OMat, finite-difference Hessian to precondition DFT's relaxation, 5 runs (9 atoms): 10 to 13 s each on 4 vCPUs (Intel Xeon), summing to 59 s.", "VASP, optB86b-vdW relaxation in a fixed cell for the elastic constants, 5 runs (9 atoms, 896 k-points, spin-polarised): from 15 min (2 steps) to 2.0 h (3 steps) on 16 vCPUs, summing to 4.1 h.", "Together these used 66 vCPU-hours."]}}